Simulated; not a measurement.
{"formula": "FeSb3(PO4)4", "space_group": "Pm", "property": "refractive index and optical absorption", "method": {"name": "r²SCAN+U by independent particles, moved to HSE06's gap, without excitons, local fields, phonons or spin–orbit coupling", "program": "dft", "known_error": "We have no test on magnets, and in our tests on 54 other crystals with direct gaps over 1.2 eV, it missed the refractive index measured below the gap by 3% on average."}, "notes": ["In a magnet one shift for all transitions is crude, and those within an ion's own shell, which colour many such crystals, are missing. If p, d or f levels of Sb form a band edge, spin–orbit coupling mixes them, which can brighten a weak or forbidden transition, though not one that parity forbids, and can shrink the spread between polarisations.", "The onsets share the error of HSE06's gap. In our tests on 44 magnetic insulators of 3d metals, HSE06 missed the measured gap, mostly an edge of absorption, by 0.7 eV on average, and was usually too wide.", "The remaining notes are on the crystal's structure and ground state.", "In our tests on oxides, the gap in r²SCAN with a U missed measured ones by 0.5 eV on average, and was about as often too wide as too narrow.", "r²SCAN+U can choose the wrong magnetic order, or give one to a crystal that really has none."], "caution": "Some of these results are doubtful; see the notes after them.", "values": {"refractive_index_at_long_wavelengths": 1.92, "electronic_permittivity": 3.68, "refractive_index_at_589_nm": 2.0, "refractive_index_at_589_nm_by_polarisation": {"at 31° from a": 1.92, "along b": 2.03, "at 38° from c": 2.04}, "birefringence_at_long_wavelengths": 0.129, "birefringence_at_589_nm": 0.122, "abbe_number": null, "onset_of_direct_absorption_at_1_per_μm_eV": 2.21, "onset_above_band_gap_eV": 0.31, "onset_of_direct_absorption_at_10_per_μm_eV": 3.69, "direct_absorption_at_589_nm_per_μm": 0.73, "efficiency_of_an_ideal_solar_cell_0.5_μm_thick_by_direct_absorption_percent": 14.4}, "structure": {"cell": {"a": 4.98, "b": 6.547, "c": 9.931, "beta": 96.98}, "sites": [["Fe", "1a", 0.2175, 0, -0.016], ["Sb", "1a", 0.2869, 0, 0.4296], ["Sb", "1b", 0.7923, 0.5, 0.0955], ["Sb", "1b", 0.8832, 0.5, 0.5804], ["P", "1a", 0.8098, 0, 0.1634], ["P", "1a", 0.8918, 0, 0.6725], ["P", "1b", 0.2288, 0.5, 0.885], ["P", "1b", 0.2853, 0.5, 0.3599], ["O", "1a", 0.1636, 0, 0.6091], ["O", "1a", 0.5024, 0, 0.1404], ["O", "1a", 0.9006, 0, 0.3168], ["O", "1a", 0.9753, 0, 0.8258], ["O", "1b", 0.2202, 0.5, 0.7293], ["O", "1b", 0.1708, 0.5, 0.2103], ["O", "1b", 0.5893, 0.5, 0.3687], ["O", "1b", 0.9269, 0.5, 0.9149], ["O", "2c", 0.3673, 0.3041, 0.9456], ["O", "2c", 0.1703, 0.3198, 0.4392], ["O", "2c", 0.7274, 0.1895, 0.626], ["O", "2c", 0.9382, 0.1785, 0.0911]], "relaxed_in": "r²SCAN+U (U = 2.5 eV on Fe)", "starting_structure": "a calculated one from the Materials Project"}, "ground_state": {"method": "r²SCAN+U", "program": "dft", "energy_above_hull_meV_per_atom": 73, "magnetic_order": "antiferromagnetic"}, "notes_on_the_results": {"notes": ["Every transition is moved up by 0.85 eV, which makes the least direct gap 1.90 eV, as in HSE06. That is also its band gap.", "The transition across r²SCAN+U's least direct gap is forbidden or nearly so: its Kane energy 2|p|²/m is under 0.01 eV. No transition at that point up to 3.0 eV higher has a mean Kane energy of 1 eV.", "Direct absorption that is under 1 per μm, but can still matter in a thick piece, begins at the least direct gap of 1.90 eV.", "Some polarisation reaches 1 per μm at 1.97 eV, and each has done so by 2.23 eV. But they don't all reach it at once until 3.14 eV.", "Up to 9 eV, the mean ε₂, smoothed by 0.1 eV, has peaks of 1.8 at 4.5 eV, 3.3 at 6.2 eV, 3.1 at 7.4 eV and 3.0 at 8.2 eV.", "Light of 589 nm lies above the direct gap, so the index there is the real part of a complex one, which we haven't tested and which can change fast with the wavelength. The mean index rises by 0.0232 from 656 to 486 nm, for an Abbe number of 43.0, which doesn't count, since the crystal absorbs at or near those wavelengths.", "Sunlight (AM1.5G) offers 17.0 mA/cm² above the band gap of 1.90 eV, of which a film 500 nm thick on a mirror, with no reflection at its front, absorbs 9.9. With only the radiative loss of a perfect absorber with that gap, a film's efficiency would be 14.4%.", "The remaining notes are on the crystal's structure and ground state.", "The crystal's relaxation moved far from the starting structure."]}, "run_times": {"this_property": ["HSE06 single point with band energies (48 atoms, 18 k-points, bands at 4 k-points, spin-polarised): 2.2 min on 32 vCPUs (Intel Xeon).", "r²SCAN+U single point with independent-particle optics (48 atoms, 60 k-points, 326 bands, k·p interpolation between the k-points, spin-polarised): 2.5 min on 16 vCPUs (AMD EPYC).", "r²SCAN+U single point with independent-particle optics (48 atoms, 60 k-points, 1 k-point for the optics, 71 empty bands, spin-polarised): 87 s on 16 vCPUs (AMD EPYC).", "Together these used 2.2 vCPU-hours."]}}